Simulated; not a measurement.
{"formula": "CsAuSe", "space_group": "Cmcm", "property": "refractive index and optical absorption", "method": {"name": "r²SCAN+rVV10 by independent particles, moved to HSE06's gap, without excitons, local fields, phonons or spin–orbit coupling", "program": "dft", "known_error": "In our tests on 54 crystals with direct gaps over 1.2 eV, it missed the refractive index measured below the gap by 3% on average, while Abbe numbers were about a quarter too high, and absorption near the edge was often only half the measured."}, "notes": ["If p, d or f levels of Au form a band edge, spin–orbit coupling mixes them, which can shrink the spread between polarisations.", "The onsets share the error of HSE06's gap. In our tests on 150 semiconductors to which it gave 1 to 4 eV, HSE06 missed the measured gap by 0.3 eV on average, and was up to about 1 eV too narrow in ionic ones.", "Coordinates of k are in the reciprocal axes of the conventional cell.", "The remaining notes are on the crystal's structure and ground state.", "The gap in r²SCAN+rVV10 is typically 20 to 30% too narrow, by our tests."], "caution": "Some of these results are doubtful; see the notes after them.", "structure": {"cell": {"a": 7.096, "b": 8.64, "c": 6.822}, "sites": [["Cs", "4c", 0, 0.3722, 0.25], ["Au", "4a", 0, 0, 0], ["Se", "4c", 0, 0.7991, 0.25]], "relaxed_in": "r²SCAN+rVV10", "starting_structure": "a calculated one from the Open Quantum Materials Database"}, "values": {"refractive_index_at_long_wavelengths": 2.2, "electronic_permittivity": 4.83, "refractive_index_at_589_nm": 2.32, "refractive_index_at_589_nm_by_polarisation": {"along a": 2.05, "along b": 2.4, "along c": 2.51}, "birefringence_at_long_wavelengths": 0.374, "birefringence_at_589_nm": 0.46, "abbe_number": 12, "onset_of_direct_absorption_at_1_per_μm_eV": 2.93, "onset_above_band_gap_eV": 0.35, "onset_of_direct_absorption_at_10_per_μm_eV": 3.68, "direct_absorption_at_589_nm_per_μm": 0, "efficiency_of_an_ideal_solar_cell_0.5_μm_thick_by_direct_absorption_percent": 4.5}, "ground_state": {"method": "r²SCAN+rVV10", "program": "dft", "energy_above_hull_meV_per_atom": 0, "magnetic_order": "none"}, "notes_on_the_results": {"notes": ["Every transition is moved up by 0.57 eV, which makes the least direct gap 2.87 eV, as in HSE06. The band gap in HSE06 is 2.58 eV, and without phonons nothing is absorbed between the two.", "The transition across r²SCAN+rVV10's least direct gap, at the zone-boundary point k = (0, 1, 0), is allowed: its Kane energy 2|p|²/m is 1.38 eV, as a mean over polarisations (0.00 along a, 0.00 along b and 4.1 along c).", "Some polarisation reaches 1 per μm at 2.89 eV, and at 3.24 eV all of them do, a spread of 0.36 eV. By axis, it is first reached at 3.00 eV along a, 3.12 eV along b and 2.89 eV along c.", "Up to 10 eV, the mean ε₂, smoothed by 0.1 eV, has peaks of 9.7 at 4.9 eV, 6.4 at 6.2 eV and 4.3 at 7.6 eV.", "Sunlight (AM1.5G) offers 5.3 mA/cm² above the band gap of 2.58 eV, of which a film 500 nm thick on a mirror, with no reflection at its front, absorbs 2.2 by direct transitions. With only the radiative loss of a perfect absorber with that gap, a film's efficiency would be 4.5%.", "Spin–orbit coupling, which is left out, narrows the least direct gap by 0.10 eV, and may move the onsets by as much.", "The remaining notes are on the crystal's structure and ground state.", "The crystal's relaxation began in space group P2_1/m with 6 atoms in the primitive cell, and ended within 0.03 Å of the higher symmetry of space group Cmcm.", "Learned potentials relaxed some other structures of this formula and put them higher, and DFT didn't calculate them, so one may still be lower."]}, "run_times": {"this_property": ["HSE06 single point with band energies (6 atoms, 48 k-points, bands at 3 k-points): 20 s on 16 vCPUs (Intel Xeon).", "r²SCAN+rVV10 single point with independent-particle optics (6 atoms, 90 k-points, 81 bands, k·p interpolation between the k-points): 61 s on 4 vCPUs (Intel Xeon).", "r²SCAN+rVV10 single point with independent-particle optics (6 atoms, 90 k-points, 1 k-point for the optics, 13 empty bands): 17 s on 4 vCPUs (Intel Xeon).", "Together these used 11 vCPU-minutes."]}}